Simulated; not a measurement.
{"material": "GaN with Si on 6.25% of the cation sites and compensating vacancies on 2.08% of the cation sites, stress-free", "series": ["Wurtzites with 3 Si on cation sites and 1 cation vacancy, in a cell of 48 formula units, stress-free: the host changes", "GaN with 3 X on cation sites and 1 cation vacancy, in a cell of 48 formula units, stress-free: the element X changes", "GaN with 3n Si on cation sites and n cation vacancies, in a cell of 48 formula units, stress-free: the number n changes"], "method": "Plane-wave PAW DFT in our DFT code, with static nuclei, in a neutral periodic cell of 48 formula units, Ga44Si3N48. Structures were searched with the learned potential PET-MAD, which also proposed the steps, and relaxed on r²SCAN+rVV10's forces at the k-point (¼, ¼, ¼). Values in r²SCAN, PBEsol and LDA are each relaxed again in that functional, on its own lattice, and HSE06's are single points on the r²SCAN+rVV10 structures. Energies, gaps and charges are taken on four k-points that include Γ, after a search for lower electronic states, which also tries spin in the main method, and in the others if the gap is narrow. A gap is between the last filled and the first empty level there, a defect's included. The smooth cutoff is centred at 570 eV, or 510 eV in HSE06. The cell's size and c/a are free, and it keeps its hexagonal or cubic shape. The cations are in one fixed quasi-random arrangement. Coordinations are Hoppe's effective ones, with their weighted bond lengths. PET-MAD tried each compensating vacancy or guest anion on each site in turn, separately in each stress-free phase. The layered structure is the wurtzite's own cell, relaxed with each column's mean buckling held at zero, so it needn't be a minimum. Rock salt and zinc blende have a quasi-random arrangement of their own. Two cells' levels are lined up by the mean electrostatic potential at their N atoms. There is no vibrational, surface or interface energy.", "known_errors": ["The checks against measurements give mean differences, for r²SCAN+rVV10 unless another method is named. Our marks were set beforehand. A value's is in brackets, and changes between compositions or stresses have to be within 50% of their size, with 80% going the right way.", "The lattice constant a, against AlScN and GaScN films: 0.8% off on 13 values (mark 1%); the changes are 31% off; 9 of 9 go the right way. This met our marks.", "The ratio c/a, against AlScN, AlBN, GaScN and ZnMgO films: 0.9% off on 20 values (mark 1.5%); the changes are 33% off; 12 of 12 go the right way. This met our marks.", "The HSE06 gap, against AlScN, AlBN, AlYN and ZnMgO films: 12% off on 13 values (mark 10%); the changes are 39% off; 7 of 8 go the right way. This missed our marks.", "The dopant's share past which rock salt is lower than wurtzite, against where it first appears in films: 33% off on 4 values (mark 25%). This missed our marks. It's 49% against 35 to 40% in AlScN, 37% against 58% in ZnMgO, and 19% against 30% in AlCrN.", "Other dopants weren't checked, nor the effects of vacancies or strain.", "VASP's r²SCAN+rVV10 differs by 1% on 7 energies (of 339 meV per formula unit on average).", "In undoped crystals, on 33 energies (of 350 meV per formula unit on average), the differences from the RPA are 3% for r²SCAN+rVV10, 5% for r²SCAN, 9% for PBEsol, 6% for LDA and 4% for HSE06.", "A doped cell's stress-free phases are searched twice, the second time harder. So a lower form may remain.", "Another quasi-random arrangement of the dopants changed 36 energies between phases by 5% on average, and 27 meV per formula unit at most."], "energy_over_the_wurtzite_phase_meV_per_formula_unit": {"layered hexagonal (held flat)": {"r²SCAN+rVV10": 459.8, "r²SCAN": 464.9, "PBEsol": 436.6, "LDA": 452.5, "HSE06": 460.3, "methods_agree_on_the_sign": "yes"}, "rock salt": {"r²SCAN+rVV10": 835.7, "r²SCAN": 889.0, "PBEsol": 791.7, "LDA": 808.2, "HSE06": 891.3, "methods_agree_on_the_sign": "yes"}, "zinc blende": {"r²SCAN+rVV10": 19.7, "r²SCAN": 20.3, "PBEsol": 17.6, "LDA": 17.0, "HSE06": 25.3, "methods_agree_on_the_sign": "yes"}}, "lowest_of_these": {"r²SCAN+rVV10": "wurtzite", "r²SCAN": "wurtzite", "PBEsol": "wurtzite", "LDA": "wurtzite", "HSE06": "wurtzite"}, "changes": {"from": "GaN, stress-free", "the layered hexagonal (held flat) phase's energy over the wurtzite phase's, in meV per formula unit": {"r²SCAN+rVV10": -30.4, "r²SCAN": -30.5, "PBEsol": -31.5, "LDA": -34.5, "HSE06": -29.4, "methods_agree_on_the_sign": "yes"}, "the rock salt phase's energy over the wurtzite phase's, in meV per formula unit": {"r²SCAN+rVV10": -55.6, "r²SCAN": -58.1, "PBEsol": -68.8, "LDA": -72.4, "HSE06": -63.8, "methods_agree_on_the_sign": "yes"}, "the zinc blende phase's energy over the wurtzite phase's, in meV per formula unit": {"r²SCAN+rVV10": 6.0, "r²SCAN": 6.3, "PBEsol": 6.0, "LDA": 6.2, "HSE06": 6.4, "methods_agree_on_the_sign": "yes"}, "the wurtzite phase's gap, in eV": {"r²SCAN+rVV10": -1.02, "r²SCAN": -1.02, "PBEsol": -1.0, "LDA": -1.04, "HSE06": -1.0, "methods_agree_on_the_sign": "yes"}, "the wurtzite phase's last filled and first empty levels, in eV": {"HSE06": [1.09, 0.09]}}, "phases": {"wurtzite": {"search": "PET-MAD relaxed 91 starts, of which 91 kept this phase, and r²SCAN+rVV10 refined 8.", "r²SCAN+rVV10": {"a_A": 3.161, "c_A": 5.154, "c_over_a": 1.63, "mean_u": 0.3766, "least_and_most_buckling_of_a_column_A": [0.48, 0.76], "volume_per_cation_site_A3": 22.3, "by_element": {"Ga": {"coordination": 4.0, "bond_A": 1.94, "bader_charge_e": 1.67}, "Si": {"coordination": 3.9, "bond_A": 1.766, "bader_charge_e": 3.15}, "N": {"coordination": 3.8, "bond_A": 1.923, "bader_charge_e": -1.73}}}, "r²SCAN": {"a_A": 3.168, "c_A": 5.164}, "PBEsol": {"a_A": 3.167, "c_A": 5.165}, "LDA": {"a_A": 3.138, "c_A": 5.121}, "gap_eV": {"r²SCAN+rVV10": 1.35, "r²SCAN": 1.34, "PBEsol": 0.89, "LDA": 1.09, "HSE06": 2.26}, "lowest_sites_found": [{"what": "cation vacancy", "bonded_sites": ["N", "N", "N", "N"], "nearest_dopant_A": 3.2}]}, "layered hexagonal (held flat)": {"r²SCAN+rVV10": {"a_A": 3.276, "c_A": 4.712, "c_over_a": 1.438, "mean_u": 0.5, "least_and_most_buckling_of_a_column_A": [0.0, 0.0], "volume_per_cation_site_A3": 21.9, "by_element": {"Ga": {"coordination": 3.5, "bond_A": 1.929, "bader_charge_e": 1.71}, "Si": {"coordination": 3.7, "bond_A": 1.774, "bader_charge_e": 3.14}, "N": {"coordination": 3.4, "bond_A": 1.915, "bader_charge_e": -1.76}}}, "r²SCAN": {"a_A": 3.276, "c_A": 4.76}, "PBEsol": {"a_A": 3.285, "c_A": 4.716}, "LDA": {"a_A": 3.257, "c_A": 4.666}, "gap_eV": {"r²SCAN+rVV10": 1.77, "r²SCAN": 1.76, "PBEsol": 1.28, "LDA": 1.53, "HSE06": 2.63}, "last_filled_and_first_empty_levels'_shifts_from_the_wurtzite_phase_eV": {"HSE06": [-0.42, -0.05]}}, "rock salt": {"search": "PET-MAD relaxed 91 starts, of which 91 kept this phase, and r²SCAN+rVV10 refined 12.", "r²SCAN+rVV10": {"a_A": 4.192, "volume_per_cation_site_A3": 18.41, "by_element": {"Ga": {"coordination": 5.9, "bond_A": 2.096, "bader_charge_e": 1.76}, "Si": {"coordination": 5.9, "bond_A": 1.942, "bader_charge_e": 3.11}, "N": {"coordination": 5.7, "bond_A": 2.082, "bader_charge_e": -1.81}}}, "r²SCAN": {"a_A": 4.201}, "PBEsol": {"a_A": 4.203}, "LDA": {"a_A": 4.166}, "gap_eV": {"r²SCAN+rVV10": 1.31, "r²SCAN": 1.28, "PBEsol": 0.68, "LDA": 0.73, "HSE06": 2.08}, "last_filled_and_first_empty_levels'_shifts_from_the_wurtzite_phase_eV": {"HSE06": [-0.96, -1.15]}, "lowest_sites_found": [{"what": "cation vacancy", "bonded_sites": ["N", "N", "N", "N", "N", "N"], "nearest_dopant_A": 3.0}]}, "zinc blende": {"search": "PET-MAD relaxed 91 starts, of which 91 kept this phase, and r²SCAN+rVV10 refined 8.", "r²SCAN+rVV10": {"a_A": 4.467, "volume_per_cation_site_A3": 22.29, "by_element": {"Si": {"coordination": 3.9, "bond_A": 1.767, "bader_charge_e": 3.14}, "Ga": {"coordination": 4.0, "bond_A": 1.94, "bader_charge_e": 1.66}, "N": {"coordination": 3.8, "bond_A": 1.923, "bader_charge_e": -1.72}}}, "r²SCAN": {"a_A": 4.477}, "PBEsol": {"a_A": 4.476}, "LDA": {"a_A": 4.436}, "gap_eV": {"r²SCAN+rVV10": 1.38, "r²SCAN": 1.37, "PBEsol": 0.93, "LDA": 1.13, "HSE06": 2.28}, "last_filled_and_first_empty_levels'_shifts_from_the_wurtzite_phase_eV": {"HSE06": [-0.2, -0.18]}, "lowest_sites_found": [{"what": "cation vacancy", "bonded_sites": ["N", "N", "N", "N"], "nearest_dopant_A": 3.2}]}}, "r²SCAN+rVV10_structure_of_the_wurtzite_phase": {"cell_A": [[9.484, 0.0, 0.0], [0.0, 10.951, 0.0], [0.0, 0.0, 10.307]], "fractional_positions": {"Ga": "0.9999 0.9995 0.0002; 0.1665 0.2494 0.0018; 0.9977 0.1682 0.2518; 0.1675 0.4174 0.2537; 0.0011 0.0015 0.5014; 0.1661 0.2504 0.4992; 0.9989 0.1663 0.7507; 0.1662 0.4154 0.7501; 0.9989 0.4992 0.0006; 0.1665 0.7501 0.9997; 0.9993 0.6653 0.2503; 0.1686 0.9184 0.2513; 0.9960 0.4987 0.4991; 0.1691 0.7486 0.5004; 0.9983 0.6657 0.7492; 0.1670 0.9153 0.7481; 0.3335 0.9998 0.9997; 0.4993 0.2491 0.9990; 0.3365 0.1673 0.2525; 0.5020 0.4202 0.2554; 0.5046 0.2555 0.5009; 0.3333 0.1693 0.7483; 0.3315 0.4989 0.9989; 0.5011 0.7496 0.9986; 0.3341 0.6640 0.2501; 0.5004 0.9160 0.2524; 0.3419 0.4963 0.5004; 0.5014 0.7464 0.4958; 0.3364 0.6644 0.7499; 0.5010 0.9150 0.7468; 0.6662 0.9998 0.0002; 0.8331 0.2513 0.0012; 0.6667 0.1686 0.2512; 0.8313 0.4214 0.2576; 0.6670 0.0011 0.5001; 0.8326 0.2564 0.4985; 0.6680 0.1690 0.7508; 0.8273 0.4173 0.7461; 0.6660 0.5020 0.9956; 0.8312 0.7486 0.9987; 0.8315 0.9148 0.2523; 0.8297 0.7459 0.4957; 0.6639 0.6601 0.7450; 0.8317 0.9140 0.7490", "Si": "0.3339 0.0007 0.5001; 0.5030 0.4179 0.7516; 0.6657 0.6698 0.2504", "N": "0.9993 0.9981 0.1899; 0.1682 0.2489 0.1911; 0.0011 0.1651 0.4392; 0.1692 0.4177 0.4422; 0.0000 0.9980 0.6895; 0.1663 0.2490 0.6880; 0.9998 0.1661 0.9396; 0.1655 0.4154 0.9381; 0.0012 0.5006 0.1877; 0.1674 0.7518 0.1894; 0.0020 0.6694 0.4377; 0.1811 0.9226 0.4445; 0.9999 0.4996 0.6894; 0.1687 0.7475 0.6886; 0.9995 0.6673 0.9386; 0.1677 0.9169 0.9362; 0.3354 0.9995 0.1877; 0.5012 0.2522 0.1862; 0.3341 0.1524 0.4454; 0.4892 0.4084 0.4328; 0.3345 0.0015 0.6738; 0.4999 0.2628 0.6951; 0.3326 0.1651 0.9361; 0.4966 0.4147 0.9277; 0.3337 0.5000 0.1851; 0.5102 0.7456 0.1899; 0.3333 0.6650 0.4382; 0.4856 0.9242 0.4438; 0.3464 0.4922 0.6956; 0.5001 0.7494 0.6841; 0.3336 0.6667 0.9384; 0.4988 0.9164 0.9358; 0.6658 0.9995 0.1899; 0.8316 0.2527 0.1884; 0.6665 0.1660 0.4397; 0.8418 0.4143 0.4364; 0.6654 0.0016 0.6884; 0.8339 0.2492 0.6885; 0.6664 0.1662 0.9386; 0.8327 0.4168 0.9391; 0.6651 0.5166 0.1889; 0.8216 0.7440 0.1895; 0.6645 0.6907 0.4129; 0.8357 0.9177 0.4399; 0.6519 0.4920 0.7092; 0.8301 0.7469 0.6851; 0.6655 0.6686 0.9353; 0.8328 0.9158 0.9386"}}, "run_times": ["one phase's search with PET-MAD, and its r²SCAN+rVV10 relaxations in our DFT code, 6 runs (95 atoms): 363 to 635 s each on 8 vCPUs (AMD EPYC).", "one route's r²SCAN+rVV10 relaxations and elastic bands in our DFT code, with starts and steps from PET-MAD (95 atoms): 873 s on 8 vCPUs (AMD EPYC).", "r²SCAN+rVV10 single points in our DFT code, with a search for lower electronic states and Bader charges (95 atoms): 337 s on 16 vCPUs (AMD EPYC).", "the phases, bands and saddle relaxed again in r²SCAN, in our DFT code, with steps from PET-MAD (95 atoms): 947 s on 8 vCPUs (AMD EPYC).", "r²SCAN single points in our DFT code, with a search for lower electronic states (95 atoms): 85 s on 16 vCPUs (AMD EPYC).", "the phases, bands and saddle relaxed again in PBEsol, in our DFT code, with steps from PET-MAD (95 atoms): 512 s on 8 vCPUs (AMD EPYC).", "PBEsol single points in our DFT code, with a search for lower electronic states (95 atoms): 130 s on 16 vCPUs (Intel Xeon).", "the phases, bands and saddle relaxed again in LDA, in our DFT code, with steps from PET-MAD (95 atoms): 598 s on 8 vCPUs (AMD EPYC).", "LDA single points in our DFT code, with a search for lower electronic states (95 atoms): 74 s on 16 vCPUs (AMD EPYC).", "HSE06 single points in our DFT code, with a search for lower electronic states (95 atoms): 57 s on one H200."]}